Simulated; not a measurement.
{"material": "amorphous Sc₂O₃", "defect": "interstitial F", "method": "These results are calculated by density functional theory, in the hybrid HSE06 unless a key names another functional. The film is modelled by 6 periodic cells, with no surface, which were chosen from 11 for a low energy and a wide gap. First the learned potential PET-MAD-S 1.6 quenched them from the melt at about 300 K/ps, with springs to keep hot anions from pairing. r²SCAN then aged each by keeping whichever of over 100 local disturbances lowered it, and r²SCAN+rVV10 relaxed it to zero stress. Plain r²SCAN then relaxed its atoms once more. Each site is a random hollow of a cell. The film only relaxes about the defect, and isn't melted or annealed with it, so an impurity that was there during growth may be bonded otherwise. The search can move the defect by a bond or more, and to another place at each charge. Our plane-wave PAW DFT code relaxed each charge at fixed volume and spin, first in r²SCAN (500 eV) from distorted starts and from the neighbouring charges' structures, and then in HSE06 (450 eV) from the best of those, at Γ. Spin–orbit coupling and zero-point motion are left out. Charged cells have Kumagai and Oba's correction, and vertical levels that of Gake et al., both in our own code, with the film's dielectric constants from perturbation theory in r²SCAN, at Γ in one to three of its cells.", "known_error": "In our tests, mostly on vacancies, H and main-group guests in oxides and nitrides, a site's thermodynamic level in HSE06 moved by 0.05 eV in VASP at the same structures (root mean square), by 0.2 in a cell four times as large, and by 0.2 with 60% more starts, which moved a mean of six sites by 0.1. Most hardly moved, and a few by 1 eV or more. Those starts moved HSE06's vertical levels by 0.4 eV, and formation energies in both HSE06 and r²SCAN by 0.2, apart from two sites in Si₃N₄. Where we compared them, HSE06's gaps of such cells lay from about 1.5 eV under measured ones (SiO₂ and AlN) to about 1 over (Nb₂O₅), so whether a level near an edge is in a real film's gap isn't settled.", "check_against_measurements": "In HSE06, eleven vertical levels in amorphous oxides were 0.9 eV from measured absorption, photoemission and detrapping energies (root mean square), which misses our bar of 0.6, though an absorption also has the attraction that these leave out. The error in a change was 1.2 eV, against 2.1 for predicting none. HSE06's thermodynamic levels in two silicate glasses failed against redox potentials in melts: under 80% of pairs were in order, and changes were worse than predicting none. A melt compensates each charge and these cells don't, and the errors follow the defect's charge, by about 1 eV for each unit.", "definitions": "A level is the Fermi level at which two relaxed charges are equal in energy, whatever barrier lies between them. A vertical level keeps the atoms of its first charge, and has no attraction between electron and hole. Each method's edges are its own highest filled and lowest empty levels of the same cell with nothing added. They can be tail states, and they and the film's own traps can lie on the miscoordinated atoms that a fast quench leaves. U is the level at which a charge gains an electron less that at which it loses one. It is given only at sites where every carrier is on or beside the defect, so its mean needn't be the difference of the mean levels. A carrier counts as spread if under about half of it lies in a sphere of 15 atoms' volume. So small a cell can't hold a shallow, hydrogen-like state. A state with no unpaired electron is spin-restricted. Each method has its own state of each charge, which is the lowest that it found, except that one with a spread carrier has to be 0.7 eV lower to count, and one with a carrier trapped elsewhere 0.5 eV. Charges that weren't tried can be lower, as the film itself can trap further carriers. A bond is any contact within 0.45 Å of the covalent radii's sum that no third atom bridges at over 80°. Formation energies have the Fermi level at the method's own valence edge, and exchange atoms with F₂ molecules. They leave out what the glass itself gained, where undoing the defect shows a gain.", "charges_tried": ["0", "−1"], "sites": 6, "levels": [{"charges": "0/−1", "above_valence_edge_in_hse06_ev": {"mean": 0.96, "standard_deviation": 0.21, "sites": 6}, "below_conduction_edge_in_hse06_ev": {"mean": 4.53, "standard_deviation": 0.25, "sites": 6}, "above_valence_edge_by_site_in_hse06_ev": [0.69, 0.92, 0.84, 1.28, 0.92, 1.1], "above_valence_edge_in_r2scan_ev": {"mean": 0.29, "standard_deviation": 0.23, "sites": 6}, "notes_on_hse06": ["At all 6 sites the spin changes on the atoms beside the F, and hardly on the F itself."]}], "vertical_levels": [{"from_charge": "0", "to_charge": "−1", "above_valence_edge_in_hse06_ev": {"mean": 2.79, "standard_deviation": 0.25, "sites": 6}, "below_conduction_edge_in_hse06_ev": {"mean": 2.69, "standard_deviation": 0.33, "sites": 6}, "above_valence_edge_by_site_in_hse06_ev": [3.03, 2.34, 2.68, 2.8, 2.92, 2.99]}, {"from_charge": "−1", "to_charge": "0", "above_valence_edge_in_hse06_ev": {"mean": 0.11, "sites": 1}, "below_conduction_edge_in_hse06_ev": {"mean": 5.4, "sites": 1}, "above_valence_edge_by_site_in_hse06_ev": [null, null, null, 0.11, null, null], "notes_on_hse06": ["At 5 of the 6 sites there is no value, as a carrier lay away from the defect, the orbital nearest the gap wasn't the defect's, the changed state wasn't found on it, or a calculation failed. The mean leaves such sites out."]}], "states_in_hse06": [{"charge": "0", "sites_by_where_its_carriers_lie": {"on or beside the defect": 6}, "sites_where_it_is_the_lowest_of_the_charges_tried_somewhere_in_the_gap": 6, "sites_by_unpaired_electrons": {"1": 6}, "sites_by_element_with_most_spin": {"O": 6}, "spin_on_the_added_F_where_the_state_has_unpaired_electrons": {"mean": 0.02, "standard_deviation": 0.01, "sites": 6}, "bonds_of_the_added_F": {"Sc": {"mean_number": 2.8, "mean_length_angstrom": 2.2}}, "formation_energy_in_hse06_ev": {"mean": -1.32, "standard_deviation": 0.46, "sites": 6}, "formation_energy_in_r2scan_ev": {"mean": -1.67, "standard_deviation": 0.44, "sites": 6}}, {"charge": "−1", "sites_where_it_is_the_lowest_of_the_charges_tried_somewhere_in_the_gap": 6, "sites_by_unpaired_electrons": {"0": 6}, "bonds_of_the_added_F": {"Sc": {"mean_number": 3.2, "mean_length_angstrom": 2.22}}, "formation_energy_in_hse06_ev": {"mean": -0.36, "standard_deviation": 0.48, "sites": 6}, "formation_energy_in_r2scan_ev": {"mean": -1.39, "standard_deviation": 0.48, "sites": 6}}], "film": {"cells": 6, "atoms_in_a_cell": {"O": 63, "Sc": 42}, "atoms_of_all_its_cells_by_number_of_bonds_in_r2scan": {"O": {"3": 54, "4": 289, "5": 35}, "Sc": {"5": 50, "6": 171, "7": 31}}, "density_in_r2scan_rvv10_g_per_cm3": 3.82, "static_dielectric_constant_in_r2scan": 20.23, "electronic_dielectric_constant_in_r2scan": 4.37, "gap_in_hse06_ev": 5.48, "gap_in_r2scan_ev": 4.2, "cells_found_to_trap_one_hole_stably_with_nothing_added_in_hse06": "6 of 6", "level_of_that_hole_above_valence_edge_in_hse06_ev": {"mean": 0.9, "standard_deviation": 0.07, "sites": 6}, "cells_found_to_trap_one_electron_stably_with_nothing_added_in_hse06": "6 of 6", "level_of_that_electron_above_valence_edge_in_hse06_ev": {"mean": 4.99, "standard_deviation": 0.14, "sites": 6}}, "run_times": ["a batch of r²SCAN relaxations in our DFT code, 61 runs (105 to 106 atoms): 13 to 771 s each on 16 vCPUs (AMD EPYC, Intel Xeon).", "a batch of HSE06 relaxations in our DFT code, 25 runs (2 to 106 atoms): 12 to 342 s each on 16 vCPUs (AMD EPYC).", "a batch of HSE06 single points in our DFT code, 6 runs (106 atoms): 34 to 132 s each on 16 vCPUs (AMD EPYC)."]}